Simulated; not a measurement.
{"formula": "NaCeNiS3", "space_group": "Cmcm", "property": "magnetic ground state among collinear orders", "method": {"name": "r²SCAN", "program": "dft", "known_error": "On compounds of Ce, Yb and the actinides in our tests, it told rightly whether a magnet has a net moment or is an antiferromagnet in 29 of 41, and gave moments to 30 of 43 that have no magnetic order. Its competing phases and elements may have used any of our builds. Put on one zero, their energies agreed within 0.13 meV per atom in nine of ten, but about one magnetic run in fifty ended in another state."}, "notes": ["The moments are spins alone, and a site's is that within a sphere whose radius is about 0.4 of its atom's shortest bond.", "A label such as S1 counts that element's sites, in the structure's order.", "r²SCAN leaves the 4f electron of trivalent Ce at the Fermi level, which can make an insulator a metal. A partly filled 4f shell has several states in r²SCAN, and a calculation can end in one that is up to 0.1 eV per atom above the lowest.", "Plain r²SCAN's moments in the antiferromagnetic metals that we tested were about right where the measured ones are large, but 1 to 2 μB too high where those are about 2 μB or less. Plain r²SCAN also gives moments, small or large, to many metals that have no magnetic order.", "Without a U, r²SCAN can turn an insulating sulfide or selenide with moments into a metal, as r²SCAN did GaV₄S₈ in our tests, though most such metals had no gap in HSE06 either.", "The moment on Ce is the spin alone, without the orbital moment, which opposes the spin and is usually larger."], "caution": "Some of these results are doubtful; see the notes after them.", "structure": {"cell": {"a": 3.981, "b": 12.463, "c": 10.58}, "sites": [["Na", "4c", 0, 0.2461, 0.25], ["Ce", "4a", 0, 0, 0], ["Ni", "4c", 0, 0.519, 0.25], ["S", "4c", 0, 0.9277, 0.25], ["S", "8f", 0, 0.3666, 0.5834]], "relaxed_in": "r²SCAN", "starting_structure": "a calculated one from the Alexandria database"}, "values": {"magnetic_order": "antiferromagnetic", "kind_of_order_is_decided_in_this_method": false, "net_moment_μB_per_formula_unit": 0.0, "site_moments_μB": {"Ce": [0.35, -0.35], "Ni": [0.99, -0.99], "S1": [0.09, -0.09], "S2": [0.06, -0.06]}, "list_of_orders": [{"order": "the ground state's order (spins opposed in none of the Ni–Ni pairs at 3.98 Å, none at 5.31 Å, all at 6.54 Å and all of the Ce–Ni pairs at 3.32 Å)", "energy_meV_per_magnetic_atom": -1.2}, {"order": "parallel spins", "energy_meV_per_magnetic_atom": 0}, {"order": "spins opposed in all of the Ni–Ni pairs at 3.98 Å, all at 5.31 Å and half at 6.54 Å (no moment on Ce)", "energy_meV_per_magnetic_atom": 11.7}]}, "ground_state": {"method": "r²SCAN", "program": "dft", "energy_above_hull_meV_per_atom": 84}, "notes_on_the_results": {"notes": ["By their coarse meshes of k-points, the list's energies can be several meV off.", "The magnetic order is undecided, since the lowest states are too close to rank with confidence. One of them has a net moment of 1.0 μB per formula unit, and the values are for another. Spins are parallel out to 5.31 Å, and opposed in all of the Ni–Ni pairs at 6.54 Å and in none at 6.64 Å. The spins form alternating (010) layers, 6.2 Å apart.", "This is the lowest state found from 13 collinear starts. The list's distances and energies, per Ni, are from rougher runs with fewer k-points, on the structure relaxed from parallel spins. With the full k-points, and relaxed only where that promised a gain, this state lies 0.8 meV per Ni below parallel spins. Relaxing this order promised next to no gain, so its structure is the one to which the parallel start relaxed. The list leaves out further states, from +23 up."]}}